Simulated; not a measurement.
{"property": "adsorption energy", "adsorbate": "AlMeCl2", "adsorbate_name": "dichloro(methyl)aluminium", "adsorbate_formula": "CH3AlCl2", "surface": "a free monolayer of MoS₂", "series": ["Adsorption of the methylaluminium chlorides on a free monolayer of MoS₂, changing the number of Cl", "Adsorption of compounds of Al on a free monolayer of MoS₂, changing the ligands"], "definition": "The energy of the slab with one adsorbate, less those of the relaxed clean slab and the free adsorbate, so that a negative one means binding. It has no zero-point, thermal or spin–orbit term.", "method": "Plane-wave PAW DFT, with a dipole correction and Gaussian smearing of 0.01 eV, extrapolated to none. r²SCAN+rVV10 relaxed the slabs at a cutoff of 570 eV with a shifted 2×2 mesh. rev-vdW-DF2, RPBE-D3, HSE06-D3 and ωB97M-V are self-consistent single points on those structures, at 510 eV (570 for ωB97M-V). D3 is the dftd3 library's, with zero damping for RPBE and Becke–Johnson damping for HSE06. The free adsorbate is in a box, at Γ. The DFT code's cutoffs are the middle of a smooth edge, and its single points have its search for lower electronic states. The slab's runs have no spin, and that with the adsorbate was tested for a magnetic state.", "slab": "The sheet has the bulk crystal's lattice, and one atom is held so that it can't drift. Its cell has 32 S and 16 Mo, and one adsorbate on one side, which is 0.72 per nm².", "search": "The learned potential PET-MAD with D3 and another learned potential proposed poses from 240 starts and 48 further moves. DFT took a few steps in 10 trials, and went on to relax 2. The search was for the whole molecule, and didn't look for its reactions, whose products may lie much lower. Starts were put in contact, so a barrier may lie between the gas and a structure here.", "known_errors": "Against 9 measured energies of hydrocarbons, N₂ and CO on graphite or graphene, r²SCAN+rVV10 passed our check. It missed them by 0.01 eV on average (3% of their mean), and changes between like cases by 0.02 eV (7%). The other methods' errors in the energies were 6% in rev-vdW-DF2 and 6% in RPBE-D3. None of those adsorbates had Al or Cl, so this case counts as unchecked. In 76 adsorptions of molecules on silicon and, less often, its oxide and nitride, mostly weak ones, the mean differences from our values corrected to CCSD(T) were 8% (0.05 eV) for r²SCAN+rVV10, 10% for rev-vdW-DF2, 12% for ωB97M-V, 15% for RPBE-D3 and 17% for HSE06-D3. In 70 random cases, two searches that were at least as thorough as this one differed by over 0.05 eV in five (by up to 1.2 eV, or about 50%), and in a sixth only one of them found a minimum with the molecule whole. So a lower structure is missed in a few per cent or more. In 25 cases, 1.3 to 2 times the area moved the energy by 0.02 eV on average (1%), and 0.19 at most. In 27 cases on nine crystalline faces, a slab half as thick again moved it by 0.01 eV on average (1%) and 0.08 at most, but on rutile TiO₂(110) the thickness moved it by up to 0.3 eV (12%).", "notes": ["The energies count from a single molecule, but its vapour can be largely dimers or larger clusters, from which it would bind less strongly."], "adsorption_energy_eV": {"r²SCAN+rVV10": -0.64, "rev-vdW-DF2": -0.61, "RPBE-D3": -0.69, "HSE06-D3": -0.95, "ωB97M-V": -0.69}, "agreement": "The 5 functionals agree on the sign. They span 0.34 eV, or 53% of r²SCAN+rVV10's value.", "log10_of_the_desorption_rate_per_s": {"about": "Only an estimate, which takes the binding energy for the barrier. Its prefactor of 1e16 per second is assumed, and could be off by two or three powers of ten. Each 0.1 eV of error in the energy is about another, and r²SCAN+rVV10 mostly binds too strongly, so the true rate is probably higher, and may lie outside the range. A reaction may come first.", "150 °C": {"r²SCAN+rVV10": 8, "range_over_the_functionals": [5, 9]}, "300 °C": {"r²SCAN+rVV10": 10, "range_over_the_functionals": [8, 11]}}, "in_r²SCAN+rVV10": {"geometry": {"about": "A bond here is a distance within 0.4 Å of the sum of two covalent radii, or 0.3 Å with H.", "binding": "Its Al is bonded to 1 S of the surface.", "bonds_to_the_surface": {"adsorbate Al (which had bonds to 1 C and 2 Cl) to surface S (which had bonds to 3 Mo)": {"ang": [2.63], "bond_index_ICOBI": [0.36]}}, "height_of_its_lowest_Al_over_the_outermost_S_ang": 2.65, "its_most_changed_bonds_free_and_adsorbed_ang": {"Al–Cl": [[2.087, 2.117], [2.087, 2.117]], "Al–C": [[1.923, 1.933]], "C–H": [[1.093, 1.096], [1.092, 1.091], [1.09, 1.091]]}, "angles_free_and_adsorbed_deg": {"at its bonded Al": [[116.7, 121.2, 122.1], [113.7, 117.3, 118.8]]}, "largest_move_in_the_slab_but_for_H_ang": {"S": 0.04}, "shortest_distance_to_its_periodic_images_ang": 8.32}, "parts_of_the_energy_eV": {"straining_the_slab": 0.02, "straining_the_adsorbate": 0.22, "joining_the_two_in_those_shapes": -0.88}, "rVV10's_term_within_the_whole_eV": -0.35, "bader_charges_e": {"net_on_the_adsorbate's_atoms": 0.03, "at_its_closest_bonds_before_and_after": {"adsorbate Al (which had bonds to 1 C and 2 Cl)": [2.39, 2.4], "surface S (which had bonds to 3 Mo)": [-0.66, -0.86]}}, "dipole_of_the_free_adsorbate_debye": 2.0, "shift_of_the_vacuum_level_on_adsorption_eV": 0.49, "structure": {"about": "In Å, from the slab's nearest atom, with z along the outward normal.", "cell_ang": [[12.693, 0.0, 0.0], [-6.346, 10.992, 0.0], [0.0, 0.0, 24.0]], "adsorbate": ["Al -0.06 0.09 2.62", "C -0.24 1.95 3.10", "H -0.06 2.02 4.18", "H -1.24 2.33 2.91", "H 0.48 2.61 2.61", "Cl -1.73 -1.17 2.95", "Cl 1.80 -0.87 2.96"], "nearest_atoms_of_the_slab": ["S 0.00 0.00 0.00", "S 1.60 2.76 -0.03", "S -1.59 2.76 -0.03", "S -1.59 -2.78 -0.03", "S 3.20 0.00 -0.03", "S -3.19 0.00 -0.03", "S 1.60 -2.77 -0.02", "S 0.01 5.49 -0.03", "Mo 0.01 3.66 -1.58", "S -4.76 -2.75 -0.03"]}}, "orbital_levels_from_the_vacuum_eV": {"about": "A thin slab's edges differ from a thick crystal's, and may be those of either face. An empty level within 1.2 eV of the vacuum is left out.", "r²SCAN+rVV10": {"clean_slab_over_the_whole_zone": {"highest_filled": -6.16, "lowest_empty": -4.4}, "free_adsorbate": {"highest_filled": -7.84, "lowest_empty": -1.33}, "clean_slab_on_the_mesh": {"highest_filled": -6.19, "lowest_empty": -4.34}, "with_the_adsorbate_on_the_mesh": {"highest_filled": -6.64, "lowest_empty": -4.83, "shares_of_those_on_the_adsorbate": [0.03, 0.0]}}, "HSE06": {"clean_slab_over_the_whole_zone": {"highest_filled": -6.38, "lowest_empty": -4.23}, "free_adsorbate": {"highest_filled": -8.48, "lowest_empty": -1.29}, "clean_slab_on_the_mesh": {"highest_filled": -6.44, "lowest_empty": -4.16}, "with_the_adsorbate_on_the_mesh": {"highest_filled": -6.95, "lowest_empty": -4.69, "shares_of_those_on_the_adsorbate": [0.02, 0.0]}}}, "runs_below": "They are those on the slab with its adsorbate, and any that ran out of memory. The references' had like inputs, and are left out with their warnings. The first steps were stopped after six on purpose, which the DFT code can call a failure.", "run_times": ["relaxations with a learned potential, and not DFT (55 atoms): 13 s on one shared H100.", "search for poses with the learned potential PET-MAD-S 1.6.0 and D3 (55 atoms): 333 s on 16 vCPUs (AMD EPYC).", "r²SCAN+rVV10 first steps from several poses in the DFT code, 3 runs (55 atoms): 195 to 1,253 s each on 8 vCPUs (AMD EPYC, Intel Xeon).", "r²SCAN+rVV10 relaxation (55 atoms): 133 s on 8 vCPUs (Intel Xeon).", "r²SCAN+rVV10 single point, 2 runs (55 atoms): 691 to 1,385 s each on 8 vCPUs (AMD EPYC, Intel Xeon).", "rev-vdW-DF2 and RPBE single points (55 atoms): 47 s on 8 vCPUs (AMD EPYC).", "HSE06 single point (55 atoms): 985 s on 8 vCPUs (Intel Xeon).", "run in the DFT code that needed more memory: 878 s on 8 vCPUs (AMD EPYC).", "ωB97M-V single point (55 atoms): 4,399 s on 16 vCPUs (Intel Xeon)."]}